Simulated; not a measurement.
{"series": "F atoms in place of O in amorphous In–Ga–Zn oxides with In:Zn = 2:1", "what_changes": "Ga's share of the cations, and the rate of cooling where the members' names differ in it", "about": "These values are gathered from the members' own records, and the series may have further members that aren't given here. A pair of members is compared in the methods that have both. The methods disagree on it if two put it in opposite orders, each by more than any stated margin, and it's otherwise too close to tell if one is within that margin. Signs are counted likewise. A percentage is null where the mean size is within the margin. Agreement between methods doesn't show that they're right.", "quantities": [{"quantity": "the mean over sites of the barrier of the lowest hop found at charge +1 (F moves to another place), in eV", "methods_and_checks": ["Plane-wave PAW DFT in our DFT code, in periodic amorphous cells of about 72 metal atoms that a learned potential quenched and r²SCAN relaxed. r²SCAN found the structures, and the hybrids are single points there. DD-PBE0 has 1/ε∞ of exact exchange, and HISS is a double range-separated hybrid. Each site is an O that was chosen at random, apart from its cell's others. \"HSE06, relaxed\" is no single point, but has each structure converged again in HSE06. At each charge DFT relaxed starting structures about the site. Where a first round of those gave a form of the wanted sort, with an even number of electrons, a learned potential proposed more. The lowest form of that sort was taken, which needn't be the lowest in the cell. Where hops were searched, it then settled, step by step, into any lower minimum that it reaches with its charge kept, either over less than 0.2 eV or, if that minimum is no hop away, by a way no higher than its lowest hop. The film wasn't annealed about it. At +1 it's the ion F⁻ at the chosen O's site, or within 2.5 Å of it. At −1, r²SCAN searched for a form that traps two further electrons on metals, of which one lies within 4.2 Å of that site or of the ion. Where there is none, or the level (+1/−1) lies over the conduction edge, it's a shallow donor as far as this search shows, and any such trap is at most metastable. Its starts had the ion at or beside its site, so that form and level are for an ion that has had no time to diffuse away. Parting into a neutral vacancy and a distant ion is often lower, and is estimated apart, where both were calculated. That adds the vacancy's formation energy to that of the added ion that is its cell's lowest in r²SCAN, with no interaction or barrier. Charge 0 wasn't searched, since all three traps of one electron that we tested gave it to the band in a larger cell. A hop moves the defect by over 1.5 Å, or changes which anions are bonded to each other. It keeps its charge all the way, and in r²SCAN has a barrier back of at least 0.15 eV. Ways on which the charge leaves for a band weren't aimed at, and don't count. A move of under 2.5 Å counts only if the ion both loses a metal and gains one. Changing places with an O was hardly searched. A hop may only cross the void that it's in, and leaving that can take several times as much, so the lowest doesn't show how mobile it is. Its hops were aimed at places between the film's atoms. Most leave its own site vacant, though an O may move in. Those by way of a second vacancy, which may be far lower, weren't searched. A hop's barrier is r²SCAN's highest saddle over the start, with no zero-point energy or correction for images. Where it has several, those within 0.1 eV of that one were tested too, and some lower ones, as where its prefactor is large. Its rate adds the waiting time over any of them that lengthens the wait by a quarter or more in some method. An untested one may still be the slowest. A rate is along that one way, and counts no time in any minimum but the start. A hop's end may fall further. A single hop may be undone, so these aren't the activation energies of diffusion. A hop is a site's lowest of its sort in r²SCAN, even where the defect would sooner ionise. A site has no value where none of that sort was converged, and may have none where its search suggests a lower one, so those that have one needn't be typical. Nor has it one in a method in which the hop is shallow, with a filled level at its start or a counted saddle over the conduction edge or within 0.3 eV of it. Of a site's hops that end with the same sort of bonds among anions, only the lowest counts, and none does where a lower way was left unjoined. Two sites that lead to one form and hop count once. The methods share their sites, so they can agree on a difference that is only the sites' scatter. At 14 sites of seven such defects in two compositions, r²SCAN's search was repeated with about twice the starts and paths. Two, of F and Cl in an O's place, found lower starts and hadn't ended. Of the others' 14 lowest barriers, eight stayed within 0.05 eV, and six fell, by 3 to 23%, so a lower hop is often missed. Converged again in cells four times as large, in r²SCAN at the lower cutoff, 13 barriers moved by 0.06 eV (root mean square; 4% of their mean), and one of them by about 20%. Another, which moves 26 atoms, didn't converge there. At the same structures, 94 r²SCAN barriers, none of them O₂'s, differed in VASP by 0.05 eV (root mean square; 4% of their mean), and the oxide ion's by 9%. Against the RPA at the same structures, 131 barriers of F, Cl, N₂ and the oxide ion differed by 8% in r²SCAN, 4% in HSE06, 5% in DD-PBE0 and 14% in HISS (root mean squares, over their mean of 1.3 eV). These defects' prefactors weren't tested, and nor was the harmonic approximation. We know of no measured barrier or rate that is surely this defect's, so these values are unchecked."], "members": [{"member": "In:Ga:Zn = 2:0:1, cooled at 30 K/ps", "note": "Over 12 of 16 sites, with a standard error of about 0.09. Those that have it needn't be typical.", "r²SCAN": 1.26, "HSE06": 1.27, "DD-PBE0": 1.27, "HISS": 1.31, "HSE06, relaxed": 1.26}, {"member": "In:Ga:Zn = 2:1:1, cooled at 10 K/ps", "note": "Over 13 of 16 sites, with a standard error of about 0.17.", "r²SCAN": 1.78, "HSE06": 1.85, "DD-PBE0": 1.87, "HISS": 2.03, "HSE06, relaxed": 1.85}, {"member": "In:Ga:Zn = 2:2:1, cooled at 10 K/ps", "note": "Over 14 of 16 sites, with a standard error of about 0.13.", "r²SCAN": 1.61, "HSE06": 1.66, "DD-PBE0": 1.69, "HISS": 1.79, "HSE06, relaxed": 1.66}, {"member": "In:Ga:Zn = 2:3:1, cooled at 10 K/ps", "note": "Over 14 of 16 sites, with a standard error of about 0.17.", "r²SCAN": 1.52, "HSE06": 1.55, "DD-PBE0": 1.56, "HISS": 1.63, "HSE06, relaxed": 1.55}], "agreement": {"margin": 0.24, "all methods": {"on_each_member's_sign": {"agree": 4, "disagree": 0}, "on_each_pair's_order": {"agree": 4, "disagree": 0, "too_close_to_tell": 2}}, "HSE06 against r²SCAN": {"on_each_member's_sign": {"agree": 4, "disagree": 0}, "on_each_pair's_order": {"agree": 4, "disagree": 0, "too_close_to_tell": 2}, "mean_difference": 0.04, "mean_absolute_difference_as_percent_of_the_mean_size": 2.6, "mean_absolute_difference_in_changes_between_members_as_percent_of_their_mean_size": 12.1}, "DD-PBE0 against r²SCAN": {"on_each_member's_sign": {"agree": 4, "disagree": 0}, "on_each_pair's_order": {"agree": 4, "disagree": 0, "too_close_to_tell": 2}, "mean_difference": 0.055, "mean_absolute_difference_as_percent_of_the_mean_size": 3.6, "mean_absolute_difference_in_changes_between_members_as_percent_of_their_mean_size": 17.0}, "HISS against r²SCAN": {"on_each_member's_sign": {"agree": 4, "disagree": 0}, "on_each_pair's_order": {"agree": 4, "disagree": 0, "too_close_to_tell": 2}, "mean_difference": 0.147, "mean_absolute_difference_as_percent_of_the_mean_size": 9.6, "mean_absolute_difference_in_changes_between_members_as_percent_of_their_mean_size": 40.6}, "HSE06, relaxed against r²SCAN": {"on_each_member's_sign": {"agree": 4, "disagree": 0}, "on_each_pair's_order": {"agree": 4, "disagree": 0, "too_close_to_tell": 2}, "mean_difference": 0.0375, "mean_absolute_difference_as_percent_of_the_mean_size": 2.4, "mean_absolute_difference_in_changes_between_members_as_percent_of_their_mean_size": 13.9}}}, {"quantity": "the mean over sites of log10 of the rate per second of the lowest hop found at charge +1 (F moves to another place), at 400 °C", "methods_and_checks": ["Plane-wave PAW DFT in our DFT code, in periodic amorphous cells of about 72 metal atoms that a learned potential quenched and r²SCAN relaxed. r²SCAN found the structures, and the hybrids are single points there. DD-PBE0 has 1/ε∞ of exact exchange, and HISS is a double range-separated hybrid. Each site is an O that was chosen at random, apart from its cell's others. \"HSE06, relaxed\" is no single point, but has each structure converged again in HSE06. At each charge DFT relaxed starting structures about the site. Where a first round of those gave a form of the wanted sort, with an even number of electrons, a learned potential proposed more. The lowest form of that sort was taken, which needn't be the lowest in the cell. Where hops were searched, it then settled, step by step, into any lower minimum that it reaches with its charge kept, either over less than 0.2 eV or, if that minimum is no hop away, by a way no higher than its lowest hop. The film wasn't annealed about it. At +1 it's the ion F⁻ at the chosen O's site, or within 2.5 Å of it. At −1, r²SCAN searched for a form that traps two further electrons on metals, of which one lies within 4.2 Å of that site or of the ion. Where there is none, or the level (+1/−1) lies over the conduction edge, it's a shallow donor as far as this search shows, and any such trap is at most metastable. Its starts had the ion at or beside its site, so that form and level are for an ion that has had no time to diffuse away. Parting into a neutral vacancy and a distant ion is often lower, and is estimated apart, where both were calculated. That adds the vacancy's formation energy to that of the added ion that is its cell's lowest in r²SCAN, with no interaction or barrier. Charge 0 wasn't searched, since all three traps of one electron that we tested gave it to the band in a larger cell. A hop moves the defect by over 1.5 Å, or changes which anions are bonded to each other. It keeps its charge all the way, and in r²SCAN has a barrier back of at least 0.15 eV. Ways on which the charge leaves for a band weren't aimed at, and don't count. A move of under 2.5 Å counts only if the ion both loses a metal and gains one. Changing places with an O was hardly searched. A hop may only cross the void that it's in, and leaving that can take several times as much, so the lowest doesn't show how mobile it is. Its hops were aimed at places between the film's atoms. Most leave its own site vacant, though an O may move in. Those by way of a second vacancy, which may be far lower, weren't searched. A hop's barrier is r²SCAN's highest saddle over the start, with no zero-point energy or correction for images. Where it has several, those within 0.1 eV of that one were tested too, and some lower ones, as where its prefactor is large. Its rate adds the waiting time over any of them that lengthens the wait by a quarter or more in some method. An untested one may still be the slowest. A rate is along that one way, and counts no time in any minimum but the start. A hop's end may fall further. A single hop may be undone, so these aren't the activation energies of diffusion. A hop is a site's lowest of its sort in r²SCAN, even where the defect would sooner ionise. A site has no value where none of that sort was converged, and may have none where its search suggests a lower one, so those that have one needn't be typical. Nor has it one in a method in which the hop is shallow, with a filled level at its start or a counted saddle over the conduction edge or within 0.3 eV of it. Of a site's hops that end with the same sort of bonds among anions, only the lowest counts, and none does where a lower way was left unjoined. Rates are from harmonic transition-state theory with quantum modes and no thermal expansion, times Skodje and Truhlar's tunnelling factor for a parabolic barrier. A prefactor is one saddle's rate divided by exp(−barrier/kT), so it includes the zero-point energy, which the barrier leaves out. Every method's rate has r²SCAN's prefactor, in which any other mode within 15 cm⁻¹ of zero counts as 15. Two sites that lead to one form and hop count once. The methods share their sites, so they can agree on a difference that is only the sites' scatter. At 14 sites of seven such defects in two compositions, r²SCAN's search was repeated with about twice the starts and paths. Two, of F and Cl in an O's place, found lower starts and hadn't ended. Of the others' 14 lowest barriers, eight stayed within 0.05 eV, and six fell, by 3 to 23%, so a lower hop is often missed. Converged again in cells four times as large, in r²SCAN at the lower cutoff, 13 barriers moved by 0.06 eV (root mean square; 4% of their mean), and one of them by about 20%. Another, which moves 26 atoms, didn't converge there. At the same structures, 94 r²SCAN barriers, none of them O₂'s, differed in VASP by 0.05 eV (root mean square; 4% of their mean), and the oxide ion's by 9%. Against the RPA at the same structures, 131 barriers of F, Cl, N₂ and the oxide ion differed by 8% in r²SCAN, 4% in HSE06, 5% in DD-PBE0 and 14% in HISS (root mean squares, over their mean of 1.3 eV). These defects' prefactors weren't tested, and nor was the harmonic approximation. We know of no measured barrier or rate that is surely this defect's, so these values are unchecked."], "members": [{"member": "In:Ga:Zn = 2:0:1, cooled at 30 K/ps", "note": "Over 12 of 16 sites, with a standard error of about 0.80. Those that have it needn't be typical.", "r²SCAN": 4.0, "HSE06": 3.9, "DD-PBE0": 3.9, "HISS": 3.5, "HSE06, relaxed": 4.0}, {"member": "In:Ga:Zn = 2:1:1, cooled at 10 K/ps", "note": "Over 13 of 16 sites, with a standard error of about 1.19.", "r²SCAN": 0.3, "HSE06": -0.3, "DD-PBE0": -0.4, "HISS": -1.6, "HSE06, relaxed": -0.3}, {"member": "In:Ga:Zn = 2:2:1, cooled at 10 K/ps", "note": "Over 14 of 16 sites, with a standard error of about 0.91.", "r²SCAN": 1.1, "HSE06": 0.7, "DD-PBE0": 0.6, "HISS": -0.2, "HSE06, relaxed": 0.8}, {"member": "In:Ga:Zn = 2:3:1, cooled at 10 K/ps", "note": "Over 14 of 16 sites, with a standard error of about 1.31.", "r²SCAN": 1.5, "HSE06": 1.2, "DD-PBE0": 1.0, "HISS": 0.4, "HSE06, relaxed": 1.2}], "agreement": {"margin": 1.85, "all methods": {"on_each_member's_sign": {"agree": 1, "disagree": 0, "too_close_to_tell": 3}, "on_each_pair's_order": {"agree": 3, "disagree": 0, "too_close_to_tell": 3}}, "HSE06 against r²SCAN": {"on_each_member's_sign": {"agree": 1, "disagree": 0, "too_close_to_tell": 3}, "on_each_pair's_order": {"agree": 3, "disagree": 0, "too_close_to_tell": 3}, "mean_difference": -0.35, "mean_absolute_difference_as_percent_of_the_mean_size": null, "mean_absolute_difference_in_changes_between_members_as_percent_of_their_mean_size": 13.9}, "DD-PBE0 against r²SCAN": {"on_each_member's_sign": {"agree": 1, "disagree": 0, "too_close_to_tell": 3}, "on_each_pair's_order": {"agree": 3, "disagree": 0, "too_close_to_tell": 3}, "mean_difference": -0.45, "mean_absolute_difference_as_percent_of_the_mean_size": null, "mean_absolute_difference_in_changes_between_members_as_percent_of_their_mean_size": 15.7}, "HISS against r²SCAN": {"on_each_member's_sign": {"agree": 1, "disagree": 0, "too_close_to_tell": 3}, "on_each_pair's_order": {"agree": 3, "disagree": 0, "too_close_to_tell": 3}, "mean_difference": -1.2, "mean_absolute_difference_as_percent_of_the_mean_size": null, "mean_absolute_difference_in_changes_between_members_as_percent_of_their_mean_size": 38.3}, "HSE06, relaxed against r²SCAN": {"on_each_member's_sign": {"agree": 1, "disagree": 0, "too_close_to_tell": 3}, "on_each_pair's_order": {"agree": 3, "disagree": 0, "too_close_to_tell": 3}, "mean_difference": -0.3, "mean_absolute_difference_as_percent_of_the_mean_size": null, "mean_absolute_difference_in_changes_between_members_as_percent_of_their_mean_size": 15.7}}}, {"quantity": "the mean over sites of the formation energy at charge +1, in eV", "methods_and_checks": ["Plane-wave PAW DFT in our DFT code, in periodic amorphous cells of about 72 metal atoms that a learned potential quenched and r²SCAN relaxed. r²SCAN found the structures, and the hybrids are single points there. DD-PBE0 has 1/ε∞ of exact exchange, and HISS is a double range-separated hybrid. Each site is an O that was chosen at random, apart from its cell's others. \"HSE06, relaxed\" is no single point, but has each structure converged again in HSE06. At each charge DFT relaxed starting structures about the site. Where a first round of those gave a form of the wanted sort, with an even number of electrons, a learned potential proposed more. The lowest form of that sort was taken, which needn't be the lowest in the cell. Where hops were searched, it then settled, step by step, into any lower minimum that it reaches with its charge kept, either over less than 0.2 eV or, if that minimum is no hop away, by a way no higher than its lowest hop. The film wasn't annealed about it. At +1 it's the ion F⁻ at the chosen O's site, or within 2.5 Å of it. At −1, r²SCAN searched for a form that traps two further electrons on metals, of which one lies within 4.2 Å of that site or of the ion. Where there is none, or the level (+1/−1) lies over the conduction edge, it's a shallow donor as far as this search shows, and any such trap is at most metastable. Its starts had the ion at or beside its site, so that form and level are for an ion that has had no time to diffuse away. Parting into a neutral vacancy and a distant ion is often lower, and is estimated apart, where both were calculated. That adds the vacancy's formation energy to that of the added ion that is its cell's lowest in r²SCAN, with no interaction or barrier. Charge 0 wasn't searched, since all three traps of one electron that we tested gave it to the band in a larger cell. A formation energy has the Fermi level at the same method's conduction edge, counts F from ½F₂ and O from ½O₂ at rest, and has Kumagai and Oba's correction for a charge's images. A level (q/q′) is the Fermi level at which those charges' lowest forms tie. Unless they say otherwise, levels are counted from the same method's conduction edge in the perfect cell, with its atoms at rest, so a positive one is in the band. The valence edge is that cell's highest filled level, and a level under it means that the holes would rather be in the band. Two charges' forms may lie at different places, and what is calculated from both then includes the energy of that move. A site that has no such form, as one that traps nothing, has no value. Two sites that lead to one form count once. The methods share their sites, so they can agree on a difference that is only the sites' scatter. At 30 sites of ten such defects in three compositions, r²SCAN's search was repeated with up to twice the starts and other random shakes. Of their 55 forms, 51 kept their energy within 0.05 eV. The other four differed by 0.3 to 0.5 eV (20 to 35% of r²SCAN's mean gap), two each way, so a search can miss a lower form. The two that fell were among the five traps beside F or Cl, so the level (+1/−1) may well be too high, there by 0.15 eV. In cells four times as large, relaxed again in r²SCAN at the lower cutoff and with no new search, 55 formation energies moved by 0.13 eV, and 39 levels by 0.12 (root mean squares; both about 9% of that gap). Those of charged added O, of two holes and of two trapped electrons moved by up to 0.5. At the same structures, 16 r²SCAN levels differed in VASP by 0.04 eV, and 47 formation energies by 0.08 (root mean squares; 3 and 6% of that gap). From each method's conduction edge, 27 two-electron levels of added O, and of N, F or Cl in an O's place, lay on average 0.60 eV higher in r²SCAN than in the RPA with G₀W₀'s edge, and 0.42 higher in HSE06 (20 and 14% of G₀W₀'s gap). DD-PBE0's and HISS's differed from the RPA's by 2 and 4% of it (root mean squares). No energy or level of this defect in an amorphous film was compared with a measurement, so those and their trends with composition are unchecked. In crystals, the enthalpies of making ZnF₂ and GaF₃ from their metals' oxides and F₂, with O₂ given off, were compared with measured ones, at 298 K and with r²SCAN's harmonic modes. HSE06's were 2.5% off (0.05 eV for each F; a root mean square), within our bar of 0.2 eV, r²SCAN's and DD-PBE0's 3%, and HISS's 6%. In crystalline In₂O₃ and ZnO, r²SCAN's search found no form that traps further electrons. That agrees with measured films of In₂O₃ and (Mg,Zn)O, in which F is a shallow donor, though most of their F gives no carrier. HSE06's gap of amorphous InGaZnO₄ is 21% under measured ones, and DD-PBE0's and HISS's are 8 to 9% over."], "members": [{"member": "In:Ga:Zn = 2:0:1, cooled at 30 K/ps", "note": "Over 15 of 16 sites, with a standard error of about 0.07. At 8 of the 16 sites r²SCAN found no trap for further electrons at the defect. Hops were searched at 16 sites, which lets a form settle lower.", "r²SCAN": -1.84, "HSE06": -1.65, "DD-PBE0": -1.36, "HISS": -1.32, "HSE06, relaxed": -1.6}, {"member": "In:Ga:Zn = 2:1:1, cooled at 10 K/ps", "note": "Over 16 of 16 sites, with a standard error of about 0.11. At 1 of the 16 sites r²SCAN found no trap for further electrons at the defect. Hops were searched at 16 sites, which lets a form settle lower.", "r²SCAN": -1.19, "HSE06": -0.98, "DD-PBE0": -0.62, "HISS": -0.6, "HSE06, relaxed": -0.93}, {"member": "In:Ga:Zn = 2:2:1, cooled at 10 K/ps", "note": "Over 16 of 16 sites, with a standard error of about 0.07. At 1 of the 16 sites r²SCAN found no trap for further electrons at the defect. Hops were searched at 16 sites, which lets a form settle lower.", "r²SCAN": -1.19, "HSE06": -0.95, "DD-PBE0": -0.55, "HISS": -0.59, "HSE06, relaxed": -0.92}, {"member": "In:Ga:Zn = 2:3:1, cooled at 10 K/ps", "note": "Over 16 of 16 sites, with a standard error of about 0.10. Hops were searched at 15 sites, which lets a form settle lower.", "r²SCAN": -0.94, "HSE06": -0.73, "DD-PBE0": -0.31, "HISS": -0.36, "HSE06, relaxed": -0.67}], "agreement": {"margin": 0.15, "all methods": {"on_each_member's_sign": {"agree": 4, "disagree": 0}, "on_each_pair's_order": {"agree": 5, "disagree": 0, "too_close_to_tell": 1}}, "HSE06 against r²SCAN": {"on_each_member's_sign": {"agree": 4, "disagree": 0}, "on_each_pair's_order": {"agree": 5, "disagree": 0, "too_close_to_tell": 1}, "mean_difference": 0.213, "mean_absolute_difference_as_percent_of_the_mean_size": 16.5, "mean_absolute_difference_in_changes_between_members_as_percent_of_their_mean_size": 5.6}, "DD-PBE0 against r²SCAN": {"on_each_member's_sign": {"agree": 4, "disagree": 0}, "on_each_pair's_order": {"agree": 5, "disagree": 0, "too_close_to_tell": 1}, "mean_difference": 0.58, "mean_absolute_difference_as_percent_of_the_mean_size": 45.0, "mean_absolute_difference_in_changes_between_members_as_percent_of_their_mean_size": 20.0}, "HISS against r²SCAN": {"on_each_member's_sign": {"agree": 4, "disagree": 0}, "on_each_pair's_order": {"agree": 5, "disagree": 0, "too_close_to_tell": 1}, "mean_difference": 0.573, "mean_absolute_difference_as_percent_of_the_mean_size": 44.4, "mean_absolute_difference_in_changes_between_members_as_percent_of_their_mean_size": 9.3}, "HSE06, relaxed against r²SCAN": {"on_each_member's_sign": {"agree": 4, "disagree": 0}, "on_each_pair's_order": {"agree": 5, "disagree": 0, "too_close_to_tell": 1}, "mean_difference": 0.26, "mean_absolute_difference_as_percent_of_the_mean_size": 20.2, "mean_absolute_difference_in_changes_between_members_as_percent_of_their_mean_size": 3.7}}}, {"quantity": "the mean over sites of the Fermi level at which the ion at charge +1 would take two electrons and part into a neutral vacancy and a distant ion, from the conduction edge, in eV", "methods_and_checks": ["Plane-wave PAW DFT in our DFT code, in periodic amorphous cells of about 72 metal atoms that a learned potential quenched and r²SCAN relaxed. r²SCAN found the structures, and the hybrids are single points there. DD-PBE0 has 1/ε∞ of exact exchange, and HISS is a double range-separated hybrid. Each site is an O that was chosen at random, apart from its cell's others. \"HSE06, relaxed\" is no single point, but has each structure converged again in HSE06. At each charge DFT relaxed starting structures about the site. Where a first round of those gave a form of the wanted sort, with an even number of electrons, a learned potential proposed more. The lowest form of that sort was taken, which needn't be the lowest in the cell. Where hops were searched, it then settled, step by step, into any lower minimum that it reaches with its charge kept, either over less than 0.2 eV or, if that minimum is no hop away, by a way no higher than its lowest hop. The film wasn't annealed about it. At +1 it's the ion F⁻ at the chosen O's site, or within 2.5 Å of it. At −1, r²SCAN searched for a form that traps two further electrons on metals, of which one lies within 4.2 Å of that site or of the ion. Where there is none, or the level (+1/−1) lies over the conduction edge, it's a shallow donor as far as this search shows, and any such trap is at most metastable. Its starts had the ion at or beside its site, so that form and level are for an ion that has had no time to diffuse away. Parting into a neutral vacancy and a distant ion is often lower, and is estimated apart, where both were calculated. That adds the vacancy's formation energy to that of the added ion that is its cell's lowest in r²SCAN, with no interaction or barrier. Charge 0 wasn't searched, since all three traps of one electron that we tested gave it to the band in a larger cell. A formation energy has the Fermi level at the same method's conduction edge, counts F from ½F₂ and O from ½O₂ at rest, and has Kumagai and Oba's correction for a charge's images. A level (q/q′) is the Fermi level at which those charges' lowest forms tie. Unless they say otherwise, levels are counted from the same method's conduction edge in the perfect cell, with its atoms at rest, so a positive one is in the band. The valence edge is that cell's highest filled level, and a level under it means that the holes would rather be in the band. Two charges' forms may lie at different places, and what is calculated from both then includes the energy of that move. A site that has no such form, as one that traps nothing, has no value. Two sites that lead to one form count once. The methods share their sites, so they can agree on a difference that is only the sites' scatter. At 30 sites of ten such defects in three compositions, r²SCAN's search was repeated with up to twice the starts and other random shakes. Of their 55 forms, 51 kept their energy within 0.05 eV. The other four differed by 0.3 to 0.5 eV (20 to 35% of r²SCAN's mean gap), two each way, so a search can miss a lower form. The two that fell were among the five traps beside F or Cl, so the level (+1/−1) may well be too high, there by 0.15 eV. In cells four times as large, relaxed again in r²SCAN at the lower cutoff and with no new search, 55 formation energies moved by 0.13 eV, and 39 levels by 0.12 (root mean squares; both about 9% of that gap). Those of charged added O, of two holes and of two trapped electrons moved by up to 0.5. At the same structures, 16 r²SCAN levels differed in VASP by 0.04 eV, and 47 formation energies by 0.08 (root mean squares; 3 and 6% of that gap). From each method's conduction edge, 27 two-electron levels of added O, and of N, F or Cl in an O's place, lay on average 0.60 eV higher in r²SCAN than in the RPA with G₀W₀'s edge, and 0.42 higher in HSE06 (20 and 14% of G₀W₀'s gap). DD-PBE0's and HISS's differed from the RPA's by 2 and 4% of it (root mean squares). No energy or level of this defect in an amorphous film was compared with a measurement, so those and their trends with composition are unchecked. In crystals, the enthalpies of making ZnF₂ and GaF₃ from their metals' oxides and F₂, with O₂ given off, were compared with measured ones, at 298 K and with r²SCAN's harmonic modes. HSE06's were 2.5% off (0.05 eV for each F; a root mean square), within our bar of 0.2 eV, r²SCAN's and DD-PBE0's 3%, and HISS's 6%. In crystalline In₂O₃ and ZnO, r²SCAN's search found no form that traps further electrons. That agrees with measured films of In₂O₃ and (Mg,Zn)O, in which F is a shallow donor, though most of their F gives no carrier. HSE06's gap of amorphous InGaZnO₄ is 21% under measured ones, and DD-PBE0's and HISS's are 8 to 9% over."], "members": [{"member": "In:Ga:Zn = 2:0:1, cooled at 30 K/ps", "note": "Over 11 of 16 sites, with a standard error of about 0.08. Those that have it needn't be typical. At 3 of the 11 the vacancy is shallow in r²SCAN. Hops were searched at 16 sites, which lets a form settle lower.", "HSE06": 0.87, "DD-PBE0": 0.58, "HISS": 0.58, "HSE06, relaxed": 0.82}, {"member": "In:Ga:Zn = 2:1:1, cooled at 10 K/ps", "note": "Over 13 of 16 sites, with a standard error of about 0.03. Hops were searched at 16 sites, which lets a form settle lower.", "r²SCAN": 0.84, "HSE06": 0.68, "DD-PBE0": 0.32, "HISS": 0.41, "HSE06, relaxed": 0.64}, {"member": "In:Ga:Zn = 2:3:1, cooled at 10 K/ps", "note": "Over 13 of 16 sites, with a standard error of about 0.08. At 1 of the 13 the vacancy is shallow in r²SCAN. Hops were searched at 15 sites, which lets a form settle lower.", "r²SCAN": 0.61, "HSE06": 0.44, "DD-PBE0": 0.03, "HISS": 0.16, "HSE06, relaxed": 0.4}]}, {"quantity": "the mean over sites of the energy of filling the same site's vacancy from ½F₂, from charge 0 to +1, with electrons at the conduction edge, in eV", "methods_and_checks": ["Plane-wave PAW DFT in our DFT code, in periodic amorphous cells of about 72 metal atoms that a learned potential quenched and r²SCAN relaxed. r²SCAN found the structures, and the hybrids are single points there. DD-PBE0 has 1/ε∞ of exact exchange, and HISS is a double range-separated hybrid. Each site is an O that was chosen at random, apart from its cell's others. \"HSE06, relaxed\" is no single point, but has each structure converged again in HSE06. At each charge DFT relaxed starting structures about the site. Where a first round of those gave a form of the wanted sort, with an even number of electrons, a learned potential proposed more. The lowest form of that sort was taken, which needn't be the lowest in the cell. Where hops were searched, it then settled, step by step, into any lower minimum that it reaches with its charge kept, either over less than 0.2 eV or, if that minimum is no hop away, by a way no higher than its lowest hop. The film wasn't annealed about it. At +1 it's the ion F⁻ at the chosen O's site, or within 2.5 Å of it. At −1, r²SCAN searched for a form that traps two further electrons on metals, of which one lies within 4.2 Å of that site or of the ion. Where there is none, or the level (+1/−1) lies over the conduction edge, it's a shallow donor as far as this search shows, and any such trap is at most metastable. Its starts had the ion at or beside its site, so that form and level are for an ion that has had no time to diffuse away. Parting into a neutral vacancy and a distant ion is often lower, and is estimated apart, where both were calculated. That adds the vacancy's formation energy to that of the added ion that is its cell's lowest in r²SCAN, with no interaction or barrier. Charge 0 wasn't searched, since all three traps of one electron that we tested gave it to the band in a larger cell. A formation energy has the Fermi level at the same method's conduction edge, counts F from ½F₂ and O from ½O₂ at rest, and has Kumagai and Oba's correction for a charge's images. A level (q/q′) is the Fermi level at which those charges' lowest forms tie. Unless they say otherwise, levels are counted from the same method's conduction edge in the perfect cell, with its atoms at rest, so a positive one is in the band. The valence edge is that cell's highest filled level, and a level under it means that the holes would rather be in the band. Two charges' forms may lie at different places, and what is calculated from both then includes the energy of that move. A site that has no such form, as one that traps nothing, has no value. Two sites that lead to one form count once. The methods share their sites, so they can agree on a difference that is only the sites' scatter. At 30 sites of ten such defects in three compositions, r²SCAN's search was repeated with up to twice the starts and other random shakes. Of their 55 forms, 51 kept their energy within 0.05 eV. The other four differed by 0.3 to 0.5 eV (20 to 35% of r²SCAN's mean gap), two each way, so a search can miss a lower form. The two that fell were among the five traps beside F or Cl, so the level (+1/−1) may well be too high, there by 0.15 eV. In cells four times as large, relaxed again in r²SCAN at the lower cutoff and with no new search, 55 formation energies moved by 0.13 eV, and 39 levels by 0.12 (root mean squares; both about 9% of that gap). Those of charged added O, of two holes and of two trapped electrons moved by up to 0.5. At the same structures, 16 r²SCAN levels differed in VASP by 0.04 eV, and 47 formation energies by 0.08 (root mean squares; 3 and 6% of that gap). From each method's conduction edge, 27 two-electron levels of added O, and of N, F or Cl in an O's place, lay on average 0.60 eV higher in r²SCAN than in the RPA with G₀W₀'s edge, and 0.42 higher in HSE06 (20 and 14% of G₀W₀'s gap). DD-PBE0's and HISS's differed from the RPA's by 2 and 4% of it (root mean squares). No energy or level of this defect in an amorphous film was compared with a measurement, so those and their trends with composition are unchecked. In crystals, the enthalpies of making ZnF₂ and GaF₃ from their metals' oxides and F₂, with O₂ given off, were compared with measured ones, at 298 K and with r²SCAN's harmonic modes. HSE06's were 2.5% off (0.05 eV for each F; a root mean square), within our bar of 0.2 eV, r²SCAN's and DD-PBE0's 3%, and HISS's 6%. In crystalline In₂O₃ and ZnO, r²SCAN's search found no form that traps further electrons. That agrees with measured films of In₂O₃ and (Mg,Zn)O, in which F is a shallow donor, though most of their F gives no carrier. HSE06's gap of amorphous InGaZnO₄ is 21% under measured ones, and DD-PBE0's and HISS's are 8 to 9% over."], "members": [{"member": "In:Ga:Zn = 2:0:1, cooled at 30 K/ps", "note": "Over 11 of 16 sites, with a standard error of about 0.18. Those that have it needn't be typical. Hops were searched at 16 sites, which lets a form settle lower.", "HSE06": -4.72, "DD-PBE0": -4.45, "HISS": -4.83, "HSE06, relaxed": -4.65}, {"member": "In:Ga:Zn = 2:1:1, cooled at 10 K/ps", "note": "Over 15 of 16 sites, with a standard error of about 0.08. Hops were searched at 16 sites, which lets a form settle lower.", "r²SCAN": -4.82, "HSE06": -4.42, "DD-PBE0": -4.11, "HISS": -4.51, "HSE06, relaxed": -4.38}, {"member": "In:Ga:Zn = 2:3:1, cooled at 10 K/ps", "note": "Over 13 of 16 sites, with a standard error of about 0.13. Hops were searched at 15 sites, which lets a form settle lower.", "r²SCAN": -4.65, "HSE06": -4.24, "DD-PBE0": -3.9, "HISS": -4.3, "HSE06, relaxed": -4.19}]}, {"quantity": "the mean over sites of the energy of filling the same site's vacancy from ½F₂, from charge +2 to +1, with electrons at the conduction edge, in eV", "methods_and_checks": ["Plane-wave PAW DFT in our DFT code, in periodic amorphous cells of about 72 metal atoms that a learned potential quenched and r²SCAN relaxed. r²SCAN found the structures, and the hybrids are single points there. DD-PBE0 has 1/ε∞ of exact exchange, and HISS is a double range-separated hybrid. Each site is an O that was chosen at random, apart from its cell's others. \"HSE06, relaxed\" is no single point, but has each structure converged again in HSE06. At each charge DFT relaxed starting structures about the site. Where a first round of those gave a form of the wanted sort, with an even number of electrons, a learned potential proposed more. The lowest form of that sort was taken, which needn't be the lowest in the cell. Where hops were searched, it then settled, step by step, into any lower minimum that it reaches with its charge kept, either over less than 0.2 eV or, if that minimum is no hop away, by a way no higher than its lowest hop. The film wasn't annealed about it. At +1 it's the ion F⁻ at the chosen O's site, or within 2.5 Å of it. At −1, r²SCAN searched for a form that traps two further electrons on metals, of which one lies within 4.2 Å of that site or of the ion. Where there is none, or the level (+1/−1) lies over the conduction edge, it's a shallow donor as far as this search shows, and any such trap is at most metastable. Its starts had the ion at or beside its site, so that form and level are for an ion that has had no time to diffuse away. Parting into a neutral vacancy and a distant ion is often lower, and is estimated apart, where both were calculated. That adds the vacancy's formation energy to that of the added ion that is its cell's lowest in r²SCAN, with no interaction or barrier. Charge 0 wasn't searched, since all three traps of one electron that we tested gave it to the band in a larger cell. A formation energy has the Fermi level at the same method's conduction edge, counts F from ½F₂ and O from ½O₂ at rest, and has Kumagai and Oba's correction for a charge's images. A level (q/q′) is the Fermi level at which those charges' lowest forms tie. Unless they say otherwise, levels are counted from the same method's conduction edge in the perfect cell, with its atoms at rest, so a positive one is in the band. The valence edge is that cell's highest filled level, and a level under it means that the holes would rather be in the band. Two charges' forms may lie at different places, and what is calculated from both then includes the energy of that move. A site that has no such form, as one that traps nothing, has no value. Two sites that lead to one form count once. The methods share their sites, so they can agree on a difference that is only the sites' scatter. At 30 sites of ten such defects in three compositions, r²SCAN's search was repeated with up to twice the starts and other random shakes. Of their 55 forms, 51 kept their energy within 0.05 eV. The other four differed by 0.3 to 0.5 eV (20 to 35% of r²SCAN's mean gap), two each way, so a search can miss a lower form. The two that fell were among the five traps beside F or Cl, so the level (+1/−1) may well be too high, there by 0.15 eV. In cells four times as large, relaxed again in r²SCAN at the lower cutoff and with no new search, 55 formation energies moved by 0.13 eV, and 39 levels by 0.12 (root mean squares; both about 9% of that gap). Those of charged added O, of two holes and of two trapped electrons moved by up to 0.5. At the same structures, 16 r²SCAN levels differed in VASP by 0.04 eV, and 47 formation energies by 0.08 (root mean squares; 3 and 6% of that gap). From each method's conduction edge, 27 two-electron levels of added O, and of N, F or Cl in an O's place, lay on average 0.60 eV higher in r²SCAN than in the RPA with G₀W₀'s edge, and 0.42 higher in HSE06 (20 and 14% of G₀W₀'s gap). DD-PBE0's and HISS's differed from the RPA's by 2 and 4% of it (root mean squares). No energy or level of this defect in an amorphous film was compared with a measurement, so those and their trends with composition are unchecked. In crystals, the enthalpies of making ZnF₂ and GaF₃ from their metals' oxides and F₂, with O₂ given off, were compared with measured ones, at 298 K and with r²SCAN's harmonic modes. HSE06's were 2.5% off (0.05 eV for each F; a root mean square), within our bar of 0.2 eV, r²SCAN's and DD-PBE0's 3%, and HISS's 6%. In crystalline In₂O₃ and ZnO, r²SCAN's search found no form that traps further electrons. That agrees with measured films of In₂O₃ and (Mg,Zn)O, in which F is a shallow donor, though most of their F gives no carrier. HSE06's gap of amorphous InGaZnO₄ is 21% under measured ones, and DD-PBE0's and HISS's are 8 to 9% over."], "members": [{"member": "In:Ga:Zn = 2:0:1, cooled at 30 K/ps", "note": "Over 13 of 16 sites, with a standard error of about 0.16. Hops were searched at 16 sites, which lets a form settle lower.", "r²SCAN": -3.91, "HSE06": -3.82, "DD-PBE0": -4.12, "HISS": -4.51, "HSE06, relaxed": -3.85}, {"member": "In:Ga:Zn = 2:1:1, cooled at 10 K/ps", "note": "Over 15 of 16 sites, with a standard error of about 0.11. Hops were searched at 16 sites, which lets a form settle lower.", "r²SCAN": -4.51, "HSE06": -4.5, "DD-PBE0": -4.92, "HISS": -5.26, "HSE06, relaxed": -4.53}, {"member": "In:Ga:Zn = 2:3:1, cooled at 10 K/ps", "note": "Over 13 of 16 sites, with a standard error of about 0.13. Hops were searched at 15 sites, which lets a form settle lower.", "r²SCAN": -4.57, "HSE06": -4.6, "DD-PBE0": -5.1, "HISS": -5.36, "HSE06, relaxed": -4.63}], "agreement": {"margin": 0.22, "all methods": {"on_each_member's_sign": {"agree": 3, "disagree": 0}, "on_each_pair's_order": {"agree": 2, "disagree": 0, "too_close_to_tell": 1}}, "HSE06 against r²SCAN": {"on_each_member's_sign": {"agree": 3, "disagree": 0}, "on_each_pair's_order": {"agree": 2, "disagree": 0, "too_close_to_tell": 1}, "mean_difference": 0.0233, "mean_absolute_difference_as_percent_of_the_mean_size": 1.0, "mean_absolute_difference_in_changes_between_members_as_percent_of_their_mean_size": 18.2}, "DD-PBE0 against r²SCAN": {"on_each_member's_sign": {"agree": 3, "disagree": 0}, "on_each_pair's_order": {"agree": 2, "disagree": 0, "too_close_to_tell": 1}, "mean_difference": -0.383, "mean_absolute_difference_as_percent_of_the_mean_size": 8.9, "mean_absolute_difference_in_changes_between_members_as_percent_of_their_mean_size": 48.5}, "HISS against r²SCAN": {"on_each_member's_sign": {"agree": 3, "disagree": 0}, "on_each_pair's_order": {"agree": 2, "disagree": 0, "too_close_to_tell": 1}, "mean_difference": -0.713, "mean_absolute_difference_as_percent_of_the_mean_size": 16.5, "mean_absolute_difference_in_changes_between_members_as_percent_of_their_mean_size": 28.8}, "HSE06, relaxed against r²SCAN": {"on_each_member's_sign": {"agree": 3, "disagree": 0}, "on_each_pair's_order": {"agree": 2, "disagree": 0, "too_close_to_tell": 1}, "mean_difference": -0.00667, "mean_absolute_difference_as_percent_of_the_mean_size": 1.1, "mean_absolute_difference_in_changes_between_members_as_percent_of_their_mean_size": 18.2}}}, {"quantity": "the mean over sites of the level (+1/−1) from the conduction edge, in eV", "methods_and_checks": ["Plane-wave PAW DFT in our DFT code, in periodic amorphous cells of about 72 metal atoms that a learned potential quenched and r²SCAN relaxed. r²SCAN found the structures, and the hybrids are single points there. DD-PBE0 has 1/ε∞ of exact exchange, and HISS is a double range-separated hybrid. Each site is an O that was chosen at random, apart from its cell's others. \"HSE06, relaxed\" is no single point, but has each structure converged again in HSE06. At each charge DFT relaxed starting structures about the site. Where a first round of those gave a form of the wanted sort, with an even number of electrons, a learned potential proposed more. The lowest form of that sort was taken, which needn't be the lowest in the cell. Where hops were searched, it then settled, step by step, into any lower minimum that it reaches with its charge kept, either over less than 0.2 eV or, if that minimum is no hop away, by a way no higher than its lowest hop. The film wasn't annealed about it. At +1 it's the ion F⁻ at the chosen O's site, or within 2.5 Å of it. At −1, r²SCAN searched for a form that traps two further electrons on metals, of which one lies within 4.2 Å of that site or of the ion. Where there is none, or the level (+1/−1) lies over the conduction edge, it's a shallow donor as far as this search shows, and any such trap is at most metastable. Its starts had the ion at or beside its site, so that form and level are for an ion that has had no time to diffuse away. Parting into a neutral vacancy and a distant ion is often lower, and is estimated apart, where both were calculated. That adds the vacancy's formation energy to that of the added ion that is its cell's lowest in r²SCAN, with no interaction or barrier. Charge 0 wasn't searched, since all three traps of one electron that we tested gave it to the band in a larger cell. A formation energy has the Fermi level at the same method's conduction edge, counts F from ½F₂ and O from ½O₂ at rest, and has Kumagai and Oba's correction for a charge's images. A level (q/q′) is the Fermi level at which those charges' lowest forms tie. Unless they say otherwise, levels are counted from the same method's conduction edge in the perfect cell, with its atoms at rest, so a positive one is in the band. The valence edge is that cell's highest filled level, and a level under it means that the holes would rather be in the band. Two charges' forms may lie at different places, and what is calculated from both then includes the energy of that move. A site that has no such form, as one that traps nothing, has no value. Two sites that lead to one form count once. The methods share their sites, so they can agree on a difference that is only the sites' scatter. At 30 sites of ten such defects in three compositions, r²SCAN's search was repeated with up to twice the starts and other random shakes. Of their 55 forms, 51 kept their energy within 0.05 eV. The other four differed by 0.3 to 0.5 eV (20 to 35% of r²SCAN's mean gap), two each way, so a search can miss a lower form. The two that fell were among the five traps beside F or Cl, so the level (+1/−1) may well be too high, there by 0.15 eV. In cells four times as large, relaxed again in r²SCAN at the lower cutoff and with no new search, 55 formation energies moved by 0.13 eV, and 39 levels by 0.12 (root mean squares; both about 9% of that gap). Those of charged added O, of two holes and of two trapped electrons moved by up to 0.5. At the same structures, 16 r²SCAN levels differed in VASP by 0.04 eV, and 47 formation energies by 0.08 (root mean squares; 3 and 6% of that gap). From each method's conduction edge, 27 two-electron levels of added O, and of N, F or Cl in an O's place, lay on average 0.60 eV higher in r²SCAN than in the RPA with G₀W₀'s edge, and 0.42 higher in HSE06 (20 and 14% of G₀W₀'s gap). DD-PBE0's and HISS's differed from the RPA's by 2 and 4% of it (root mean squares). No energy or level of this defect in an amorphous film was compared with a measurement, so those and their trends with composition are unchecked. In crystals, the enthalpies of making ZnF₂ and GaF₃ from their metals' oxides and F₂, with O₂ given off, were compared with measured ones, at 298 K and with r²SCAN's harmonic modes. HSE06's were 2.5% off (0.05 eV for each F; a root mean square), within our bar of 0.2 eV, r²SCAN's and DD-PBE0's 3%, and HISS's 6%. In crystalline In₂O₃ and ZnO, r²SCAN's search found no form that traps further electrons. That agrees with measured films of In₂O₃ and (Mg,Zn)O, in which F is a shallow donor, though most of their F gives no carrier. HSE06's gap of amorphous InGaZnO₄ is 21% under measured ones, and DD-PBE0's and HISS's are 8 to 9% over."], "members": [{"member": "In:Ga:Zn = 2:0:1, cooled at 30 K/ps", "note": "Over 8 of 16 sites, with a standard error of about 0.11. It leaves out the 8 at which r²SCAN found no trap. At 8 of the 8 the trap is shallow in r²SCAN, and a larger cell may not hold it. Hops were searched at 16 sites, which lets a form settle lower.", "r²SCAN": 1.31, "HSE06": 1.15, "DD-PBE0": 0.86, "HISS": 0.88, "HSE06, relaxed": 1.1}, {"member": "In:Ga:Zn = 2:1:1, cooled at 10 K/ps", "note": "Over 13 of 16 sites, with a standard error of about 0.10. It leaves out the 1 at which r²SCAN found no trap. At 9 of the 13 the trap is shallow in r²SCAN, and a larger cell may not hold it. Hops were searched at 16 sites, which lets a form settle lower.", "r²SCAN": 1.02, "HSE06": 0.86, "DD-PBE0": 0.51, "HISS": 0.61, "HSE06, relaxed": 0.81}, {"member": "In:Ga:Zn = 2:2:1, cooled at 10 K/ps", "note": "Over 14 of 16 sites, with a standard error of about 0.07. It leaves out the 1 at which r²SCAN found no trap. At 11 of the 14 the trap is shallow in r²SCAN, and a larger cell may not hold it. Hops were searched at 16 sites, which lets a form settle lower.", "r²SCAN": 0.9, "HSE06": 0.69, "DD-PBE0": 0.29, "HISS": 0.41, "HSE06, relaxed": 0.64}, {"member": "In:Ga:Zn = 2:3:1, cooled at 10 K/ps", "note": "Over 16 of 16 sites, with a standard error of about 0.10. At 7 of the 16 the trap is shallow in r²SCAN, and a larger cell may not hold it. Hops were searched at 15 sites, which lets a form settle lower.", "r²SCAN": 0.86, "HSE06": 0.68, "DD-PBE0": 0.28, "HISS": 0.42, "HSE06, relaxed": 0.64}], "agreement": {"margin": 0.16, "all methods": {"on_each_member's_sign": {"agree": 4, "disagree": 0}, "on_each_pair's_order": {"agree": 3, "disagree": 0, "too_close_to_tell": 3}}, "HSE06 against r²SCAN": {"on_each_member's_sign": {"agree": 4, "disagree": 0}, "on_each_pair's_order": {"agree": 3, "disagree": 0, "too_close_to_tell": 3}, "mean_difference": -0.178, "mean_absolute_difference_as_percent_of_the_mean_size": 17.4, "mean_absolute_difference_in_changes_between_members_as_percent_of_their_mean_size": 11.6}, "DD-PBE0 against r²SCAN": {"on_each_member's_sign": {"agree": 4, "disagree": 0}, "on_each_pair's_order": {"agree": 3, "disagree": 0, "too_close_to_tell": 3}, "mean_difference": -0.538, "mean_absolute_difference_as_percent_of_the_mean_size": 52.6, "mean_absolute_difference_in_changes_between_members_as_percent_of_their_mean_size": 37.4}, "HISS against r²SCAN": {"on_each_member's_sign": {"agree": 4, "disagree": 0}, "on_each_pair's_order": {"agree": 3, "disagree": 0, "too_close_to_tell": 3}, "mean_difference": -0.443, "mean_absolute_difference_as_percent_of_the_mean_size": 43.3, "mean_absolute_difference_in_changes_between_members_as_percent_of_their_mean_size": 17.0}, "HSE06, relaxed against r²SCAN": {"on_each_member's_sign": {"agree": 4, "disagree": 0}, "on_each_pair's_order": {"agree": 3, "disagree": 0, "too_close_to_tell": 3}, "mean_difference": -0.225, "mean_absolute_difference_as_percent_of_the_mean_size": 22.0, "mean_absolute_difference_in_changes_between_members_as_percent_of_their_mean_size": 10.9}}}, {"quantity": "the mean over sites of the formation energy at charge −1, in eV", "methods_and_checks": ["Plane-wave PAW DFT in our DFT code, in periodic amorphous cells of about 72 metal atoms that a learned potential quenched and r²SCAN relaxed. r²SCAN found the structures, and the hybrids are single points there. DD-PBE0 has 1/ε∞ of exact exchange, and HISS is a double range-separated hybrid. Each site is an O that was chosen at random, apart from its cell's others. \"HSE06, relaxed\" is no single point, but has each structure converged again in HSE06. At each charge DFT relaxed starting structures about the site. Where a first round of those gave a form of the wanted sort, with an even number of electrons, a learned potential proposed more. The lowest form of that sort was taken, which needn't be the lowest in the cell. Where hops were searched, it then settled, step by step, into any lower minimum that it reaches with its charge kept, either over less than 0.2 eV or, if that minimum is no hop away, by a way no higher than its lowest hop. The film wasn't annealed about it. At +1 it's the ion F⁻ at the chosen O's site, or within 2.5 Å of it. At −1, r²SCAN searched for a form that traps two further electrons on metals, of which one lies within 4.2 Å of that site or of the ion. Where there is none, or the level (+1/−1) lies over the conduction edge, it's a shallow donor as far as this search shows, and any such trap is at most metastable. Its starts had the ion at or beside its site, so that form and level are for an ion that has had no time to diffuse away. Parting into a neutral vacancy and a distant ion is often lower, and is estimated apart, where both were calculated. That adds the vacancy's formation energy to that of the added ion that is its cell's lowest in r²SCAN, with no interaction or barrier. Charge 0 wasn't searched, since all three traps of one electron that we tested gave it to the band in a larger cell. A formation energy has the Fermi level at the same method's conduction edge, counts F from ½F₂ and O from ½O₂ at rest, and has Kumagai and Oba's correction for a charge's images. A level (q/q′) is the Fermi level at which those charges' lowest forms tie. Unless they say otherwise, levels are counted from the same method's conduction edge in the perfect cell, with its atoms at rest, so a positive one is in the band. The valence edge is that cell's highest filled level, and a level under it means that the holes would rather be in the band. Two charges' forms may lie at different places, and what is calculated from both then includes the energy of that move. A site that has no such form, as one that traps nothing, has no value. Two sites that lead to one form count once. The methods share their sites, so they can agree on a difference that is only the sites' scatter. At 30 sites of ten such defects in three compositions, r²SCAN's search was repeated with up to twice the starts and other random shakes. Of their 55 forms, 51 kept their energy within 0.05 eV. The other four differed by 0.3 to 0.5 eV (20 to 35% of r²SCAN's mean gap), two each way, so a search can miss a lower form. The two that fell were among the five traps beside F or Cl, so the level (+1/−1) may well be too high, there by 0.15 eV. In cells four times as large, relaxed again in r²SCAN at the lower cutoff and with no new search, 55 formation energies moved by 0.13 eV, and 39 levels by 0.12 (root mean squares; both about 9% of that gap). Those of charged added O, of two holes and of two trapped electrons moved by up to 0.5. At the same structures, 16 r²SCAN levels differed in VASP by 0.04 eV, and 47 formation energies by 0.08 (root mean squares; 3 and 6% of that gap). From each method's conduction edge, 27 two-electron levels of added O, and of N, F or Cl in an O's place, lay on average 0.60 eV higher in r²SCAN than in the RPA with G₀W₀'s edge, and 0.42 higher in HSE06 (20 and 14% of G₀W₀'s gap). DD-PBE0's and HISS's differed from the RPA's by 2 and 4% of it (root mean squares). No energy or level of this defect in an amorphous film was compared with a measurement, so those and their trends with composition are unchecked. In crystals, the enthalpies of making ZnF₂ and GaF₃ from their metals' oxides and F₂, with O₂ given off, were compared with measured ones, at 298 K and with r²SCAN's harmonic modes. HSE06's were 2.5% off (0.05 eV for each F; a root mean square), within our bar of 0.2 eV, r²SCAN's and DD-PBE0's 3%, and HISS's 6%. In crystalline In₂O₃ and ZnO, r²SCAN's search found no form that traps further electrons. That agrees with measured films of In₂O₃ and (Mg,Zn)O, in which F is a shallow donor, though most of their F gives no carrier. HSE06's gap of amorphous InGaZnO₄ is 21% under measured ones, and DD-PBE0's and HISS's are 8 to 9% over."], "members": [{"member": "In:Ga:Zn = 2:0:1, cooled at 30 K/ps", "note": "Over 8 of 16 sites, with a standard error of about 0.21. Those that have it needn't be typical. At 8 of the 16 sites r²SCAN found no trap for further electrons at the defect. At 8 of the 8 the trap is shallow in r²SCAN, and a larger cell may not hold it. Hops were searched at 16 sites, which lets a form settle lower.", "r²SCAN": 0.78, "HSE06": 0.67, "DD-PBE0": 0.38, "HISS": 0.48, "HSE06, relaxed": 0.62}, {"member": "In:Ga:Zn = 2:1:1, cooled at 10 K/ps", "note": "Over 13 of 16 sites, with a standard error of about 0.26. At 1 of the 16 sites r²SCAN found no trap for further electrons at the defect. At 9 of the 13 the trap is shallow in r²SCAN, and a larger cell may not hold it. Hops were searched at 16 sites, which lets a form settle lower.", "r²SCAN": 0.82, "HSE06": 0.71, "DD-PBE0": 0.37, "HISS": 0.58, "HSE06, relaxed": 0.65}, {"member": "In:Ga:Zn = 2:2:1, cooled at 10 K/ps", "note": "Over 14 of 16 sites, with a standard error of about 0.12. At 1 of the 16 sites r²SCAN found no trap for further electrons at the defect. At 11 of the 14 the trap is shallow in r²SCAN, and a larger cell may not hold it. Hops were searched at 16 sites, which lets a form settle lower.", "r²SCAN": 0.6, "HSE06": 0.43, "DD-PBE0": 0.04, "HISS": 0.24, "HSE06, relaxed": 0.37}, {"member": "In:Ga:Zn = 2:3:1, cooled at 10 K/ps", "note": "Over 16 of 16 sites, with a standard error of about 0.17. At 7 of the 16 the trap is shallow in r²SCAN, and a larger cell may not hold it. Hops were searched at 15 sites, which lets a form settle lower.", "r²SCAN": 0.78, "HSE06": 0.64, "DD-PBE0": 0.24, "HISS": 0.48, "HSE06, relaxed": 0.6}], "agreement": {"margin": 0.37, "all methods": {"on_each_member's_sign": {"agree": 1, "disagree": 0, "too_close_to_tell": 3}, "on_each_pair's_order": {"agree": 0, "disagree": 0, "too_close_to_tell": 6}}, "HSE06 against r²SCAN": {"on_each_member's_sign": {"agree": 4, "disagree": 0}, "on_each_pair's_order": {"agree": 0, "disagree": 0, "too_close_to_tell": 6}, "mean_difference": -0.133, "mean_absolute_difference_as_percent_of_the_mean_size": 17.8, "mean_absolute_difference_in_changes_between_members_as_percent_of_their_mean_size": null}, "DD-PBE0 against r²SCAN": {"on_each_member's_sign": {"agree": 1, "disagree": 0, "too_close_to_tell": 3}, "on_each_pair's_order": {"agree": 0, "disagree": 0, "too_close_to_tell": 6}, "mean_difference": -0.487, "mean_absolute_difference_as_percent_of_the_mean_size": 65.4, "mean_absolute_difference_in_changes_between_members_as_percent_of_their_mean_size": null}, "HISS against r²SCAN": {"on_each_member's_sign": {"agree": 3, "disagree": 0, "too_close_to_tell": 1}, "on_each_pair's_order": {"agree": 0, "disagree": 0, "too_close_to_tell": 6}, "mean_difference": -0.3, "mean_absolute_difference_as_percent_of_the_mean_size": 40.3, "mean_absolute_difference_in_changes_between_members_as_percent_of_their_mean_size": null}, "HSE06, relaxed against r²SCAN": {"on_each_member's_sign": {"agree": 3, "disagree": 0, "too_close_to_tell": 1}, "on_each_pair's_order": {"agree": 0, "disagree": 0, "too_close_to_tell": 6}, "mean_difference": -0.185, "mean_absolute_difference_as_percent_of_the_mean_size": 24.8, "mean_absolute_difference_in_changes_between_members_as_percent_of_their_mean_size": null}}}]}